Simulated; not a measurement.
{"formula": "Zn3P2", "space_group": "P4_2/nmc", "property": "spin–orbit splittings at the band edges", "method": {"name": "r²SCAN with spin–orbit coupling", "program": "our DFT code", "known_error": "In our tests on 11 semiconductors with no atom heavier than tellurium, r²SCAN's split-off energies were typically 5% under the measured ones (in Carrier and Wei, arXiv:cond-mat/0403409), while its gaps are usually too narrow, and its spin splittings have had only one test against measurement (Sakano et al., arXiv:1205.3005)."}, "notes": ["The bands, and so the gap, were made self-consistent with spin–orbit coupling, with no atom moved.", "The crystal has an inversion, which with time reversal keeps every level twofold, so no band's spins are split."], "caution": "The crystal's structure or ground state is in some doubt; see the notes after the results.", "structure": {"origin_choice": 2, "cell": {"a": 8.03, "c": 11.336}, "sites": [["Zn", "8g", 0.25, 0.0332, 0.1352], ["Zn", "8g", 0.25, 0.5028, 0.3973], ["Zn", "8g", 0.25, 0.5335, 0.8568], ["P", "4c", 0.75, 0.25, 0.003], ["P", "4d", 0.25, 0.25, 0.4958], ["P", "8f", 0.0038, 0.9962, 0.25]], "relaxed_in": "r²SCAN", "starting_structure": "a measured one from the Crystallography Open Database"}, "values": {"r²SCAN_gap_without_the_coupling_eV": 0.68, "r²SCAN_gap_with_the_coupling_eV": 0.67, "valence_top_at": "Γ", "conduction_bottom_at": "Γ", "valence_spin_splitting_meV": 0, "valence_spin_splitting_coefficient_α_eV_Å": 0, "conduction_spin_splitting_meV": 0, "conduction_spin_splitting_coefficient_α_eV_Å": 0}, "measured": ["The measured band gap is 1.52 eV, a direct gap, at an unstated temperature, from absorption, by ellipsometry, on a monocrystalline film, taken here to be of the form with space group P4_2/nmc (Stutz et al., Faraday Discussions, 2022).", "A measured gap includes the effects of vibrations and of spin–orbit coupling, which usually narrow it, and an optical one is lower again by the exciton's binding. Where the gap is indirect, a value that isn't said to be direct or indirect may be the lowest direct gap.", "Measured: band gap 1.5 eV.", "Measured: band gap 1.5 eV (300 K, direct)."], "ground_state": {"method": "r²SCAN", "program": "our DFT code", "energy_above_hull_meV_per_atom": 0, "magnetic_order": "none"}, "notes_on_the_results": {"notes": ["Without the coupling, the valence edge at Γ has three levels within 17 meV. With it, the second pair of levels there lies 8.6 meV lower than the first, and the third 40 meV lower. The closest fit to one threefold level has a split-off energy of 32 meV. That doesn't count as a value, since unrelated levels can fit so small an energy by chance.", "Without the coupling, the conduction edge isn't a threefold level that lies clear of the other bands, so it gets no split-off energy.", "The remaining notes are on the crystal's structure and ground state.", "Only estimates put some other structures of this formula higher, so one may still be lower. They rest partly on a stored DFT result in ABINIT's r²SCAN, shifted by a fit to the scale of our DFT code's r²SCAN, and partly on a structure that a learned potential relaxed, and DFT didn't.", "At its size, the gap in r²SCAN is typically 20 to 40% too narrow, by our tests, and can be under half the real one."]}, "run_times": {"this_property": ["Our DFT code, r²SCAN+SOC single point with band energies (40 atoms, 36 k-points, with a search for the band edges over many further k-points): 57 s on 16 vCPUs (AMD EPYC)."]}}